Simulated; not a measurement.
{"series": "Mn through sheets with a divacancy", "what_changes": "the sheet", "about": "These values are gathered from the members' own records, and the series may have further members that aren't given here. A pair of members is compared in the methods that have both. The methods disagree on it if two put it in opposite orders, each by more than any stated margin, and it's otherwise too close to tell if one is within that margin. Signs are counted likewise. A percentage is null where the mean size is within the margin. Agreement between methods doesn't show that they're right.", "quantities": [{"quantity": "the barrier for one neutral atom to pass through, from where it lands on the upper face (0 where it falls into the opening; a low one can hide a deep trap, as it leaves out the energy to get away), in eV", "methods_and_checks": ["Plane-wave PAW DFT in our DFT code, on a neutral, free-standing sheet. r²SCAN+rVV10 (in TaS₂ and NbS₂, rev-vdW-DF2) relaxed the minima and paths, which the learned potential PET-MAD-S 1.6 proposed, and the other functionals are single points at its structures. The barriers are unchecked, as we found no measured one for a metal's passage through a known opening. Against related measurements, mostly on supported sheets or bulk crystals, r²SCAN+rVV10 missed two of our marks. Taking a top under the free atom's energy plus 0.3 eV as passable, it gave 4 of 5 reported outcomes (3 of them inferred with DFT's help), but not the only one that was blocked, Au at bilayer silica. For K on graphene it gave a binding 46% (0.46 eV) stronger, and a height just over 7% lower, than those on graphite, against marks of 25% and 7%. It met our marks on 6 bond lengths in graphene's holes (1.2% off on average; 4 are EXAFS fits of N-doped carbon powders) and on adatoms' sites and magnetism (5 of 6 right, but not Co's site). The search can miss a lower path or minimum. A second one, with other random starts and twice the effort, moved 5 of 58 random cases' barriers by over 0.1 eV: one down by 0.4 eV (53%), and four up by 8 to 14%. Another learned potential led DFT to a barrier over 0.1 eV lower in 2 of 27 (by 4 to 5%), and to such a deeper minimum in 1 of 28 (by 7% of its binding). Cells about twice as large moved 10 barriers by 0.05 eV on average (1.5% of their mean, but 45% of the smallest), and their binding energies by up to 7%, though the cases that depend most on the k-mesh weren't among them. In 4 cases VASP, on the same structures, differed by up to 0.02 eV in the barrier (at most 8%) and up to 0.13 eV in the binding energy (29% of that one)."], "members": [{"member": "graphene", "note": "In r²SCAN+rVV10 the opening holds the atom 4.8 eV more tightly than the perfect sheet does, so getting away costs more than passing.", "r²SCAN+rVV10": 0.26, "HSE06+rVV10": 0.23, "rev-vdW-DF2": 0.24, "RPBE": 0.32}, {"member": "monolayer h-BN", "note": "In r²SCAN+rVV10 the opening holds the atom 6.9 eV more tightly than the perfect sheet does, so getting away costs more than passing.", "r²SCAN+rVV10": 0.05, "HSE06+rVV10": 0.04, "rev-vdW-DF2": 0.08, "RPBE": 0.13}], "agreement": {"margin": 0.1, "all methods": {"on_each_member's_sign": {"agree": 1, "disagree": 0, "too_close_to_tell": 1}, "on_each_pair's_order": {"agree": 1, "disagree": 0}}, "HSE06+rVV10 against r²SCAN+rVV10": {"on_each_member's_sign": {"agree": 1, "disagree": 0, "too_close_to_tell": 1}, "on_each_pair's_order": {"agree": 1, "disagree": 0}, "mean_difference": -0.02, "mean_absolute_difference_as_percent_of_the_mean_size": 12.9, "mean_absolute_difference_in_changes_between_members_as_percent_of_their_mean_size": 9.5}, "rev-vdW-DF2 against r²SCAN+rVV10": {"on_each_member's_sign": {"agree": 1, "disagree": 0, "too_close_to_tell": 1}, "on_each_pair's_order": {"agree": 1, "disagree": 0}, "mean_difference": 0.005, "mean_absolute_difference_as_percent_of_the_mean_size": 16.1, "mean_absolute_difference_in_changes_between_members_as_percent_of_their_mean_size": 23.8}, "RPBE against r²SCAN+rVV10": {"on_each_member's_sign": {"agree": 1, "disagree": 0, "too_close_to_tell": 1}, "on_each_pair's_order": {"agree": 1, "disagree": 0}, "mean_difference": 0.07, "mean_absolute_difference_as_percent_of_the_mean_size": 45.2, "mean_absolute_difference_in_changes_between_members_as_percent_of_their_mean_size": 9.5}}}, {"quantity": "the atom's binding energy in the deepest minimum that was found at the opening with the sheet's atoms in their places, from the free atom (positive where it binds), in eV", "methods_and_checks": ["Plane-wave PAW DFT in our DFT code, on a neutral, free-standing sheet. r²SCAN+rVV10 (in TaS₂ and NbS₂, rev-vdW-DF2) relaxed the minima and paths, which the learned potential PET-MAD-S 1.6 proposed, and the other functionals are single points at its structures. The barriers are unchecked, as we found no measured one for a metal's passage through a known opening. Against related measurements, mostly on supported sheets or bulk crystals, r²SCAN+rVV10 missed two of our marks. Taking a top under the free atom's energy plus 0.3 eV as passable, it gave 4 of 5 reported outcomes (3 of them inferred with DFT's help), but not the only one that was blocked, Au at bilayer silica. For K on graphene it gave a binding 46% (0.46 eV) stronger, and a height just over 7% lower, than those on graphite, against marks of 25% and 7%. It met our marks on 6 bond lengths in graphene's holes (1.2% off on average; 4 are EXAFS fits of N-doped carbon powders) and on adatoms' sites and magnetism (5 of 6 right, but not Co's site). The search can miss a lower path or minimum. A second one, with other random starts and twice the effort, moved 5 of 58 random cases' barriers by over 0.1 eV: one down by 0.4 eV (53%), and four up by 8 to 14%. Another learned potential led DFT to a barrier over 0.1 eV lower in 2 of 27 (by 4 to 5%), and to such a deeper minimum in 1 of 28 (by 7% of its binding). Cells about twice as large moved 10 barriers by 0.05 eV on average (1.5% of their mean, but 45% of the smallest), and their binding energies by up to 7%, though the cases that depend most on the k-mesh weren't among them. In 4 cases VASP, on the same structures, differed by up to 0.02 eV in the barrier (at most 8%) and up to 0.13 eV in the binding energy (29% of that one)."], "members": [{"member": "graphene", "r²SCAN+rVV10": 5.24, "HSE06+rVV10": 4.6, "rev-vdW-DF2": 4.89, "RPBE": 4.03}, {"member": "monolayer h-BN", "r²SCAN+rVV10": 7.04, "HSE06+rVV10": 6.74, "rev-vdW-DF2": 6.75, "RPBE": 6.07}], "agreement": {"margin": 0.1, "all methods": {"on_each_member's_sign": {"agree": 2, "disagree": 0}, "on_each_pair's_order": {"agree": 1, "disagree": 0}}, "HSE06+rVV10 against r²SCAN+rVV10": {"on_each_member's_sign": {"agree": 2, "disagree": 0}, "on_each_pair's_order": {"agree": 1, "disagree": 0}, "mean_difference": -0.47, "mean_absolute_difference_as_percent_of_the_mean_size": 7.7, "mean_absolute_difference_in_changes_between_members_as_percent_of_their_mean_size": 18.9}, "rev-vdW-DF2 against r²SCAN+rVV10": {"on_each_member's_sign": {"agree": 2, "disagree": 0}, "on_each_pair's_order": {"agree": 1, "disagree": 0}, "mean_difference": -0.32, "mean_absolute_difference_as_percent_of_the_mean_size": 5.2, "mean_absolute_difference_in_changes_between_members_as_percent_of_their_mean_size": 3.3}, "RPBE against r²SCAN+rVV10": {"on_each_member's_sign": {"agree": 2, "disagree": 0}, "on_each_pair's_order": {"agree": 1, "disagree": 0}, "mean_difference": -1.09, "mean_absolute_difference_as_percent_of_the_mean_size": 17.8, "mean_absolute_difference_in_changes_between_members_as_percent_of_their_mean_size": 13.3}}}]}